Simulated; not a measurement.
{"formula": "AgGaO2", "space_group": "R-3m", "property": "relaxed structure and ground state", "method": {"name": "optB86b-vdW", "program": "VASP 6.6.1", "in_general": "The crystal is relaxed with density functional theory in VASP, a plane-wave PAW code, using optB86b-vdW, a nonlocal van der Waals functional, with spin. DFT starts from a learned potential's guess (PET-MAD or PET-OMat) where that lies near the starting structure, and from the starting structure too where the guess goes far. A few collinear magnetic orders are tried wherever a moment survives, and the relaxation keeps the starting symmetry unless such an order lowers it. All this is at 0 K, for perfectly ordered crystals, without zero-point energy, spin–orbit coupling or a Hubbard U. VASP gives the energies, forces and stresses, and our own optimiser moves the atoms and the cell, with the stress corrected for the finite cutoff."}, "values": {"volume_Å3_per_atom": 12.18, "density_g_per_cm3": 7.14, "formation_energy_eV_per_atom": -1.353, "band_gap_eV": 0.64, "least_direct_gap_eV": 1.78, "magnetic_order": "none"}, "structure": {"cell": {"a": 3.006, "c": 18.681}, "sites": [["Ag", "3a", 0, 0, 0], ["Ga", "3b", 0, 0, 0.5], ["O", "6c", 0, 0, 0.1124]], "relaxed_in": "optB86b-vdW", "starting_structure": "a calculated one from the Open Quantum Materials Database", "before_relaxation": {"space_group": "R-3m", "cell": {"a": 2.991, "c": 18.741}, "sites": [["Ag", "3a", 0, 0, 0], ["Ga", "3b", 0, 0, 0.5], ["O", "6c", 0, 0, 0.1125]]}}, "notes_on_the_results": {"notes": ["Relaxed AgGaO₂: space group R-3m, 4 atoms in the primitive cell, 12.18 Å³ per atom, 7.14 g/cm³", "Neighbours: Ag has 2 O at 2.10 Å (180° apart) and 6 Ag at 3.01 Å. Ga has 6 O at 2.01 Å [GaO₆ octahedron, angles 83 to 97°]. O has 3 Ga at 2.01 Å and 1 Ag at 2.10 Å. The shortest Ga–Ga distance is 3.01 Å and Ag–Ga 3.56 Å.", "Formation energy: −1.353 eV per atom, from fcc Ag (space group Fm-3m), α-Ga (space group Cmce) and O₂ molecules.", "Magnetism: no moments. No lower state came from starting with parallel or opposed spins.", "Band gap (optB86b-vdW): 0.64 eV, indirect, from the zone-boundary point k = (0, 0.5, 1) to Γ. The least direct gap is 1.78 eV, at Γ. Here k is in the reciprocal axes of the conventional cell."]}, "run_times": {"this_calculation": ["VASP, optB86b-vdW single point, 4 runs: from 17 s (4 atoms, 256 k-points, light settings) to 71 s (8 atoms, 128 k-points, spin-polarised, light settings) on 16 vCPUs, summing to 2.4 min.", "The learned potential PET-OMat, finite-difference Hessian to precondition DFT's relaxation (4 atoms): 12 s on 4 vCPUs (AMD EPYC).", "VASP, optB86b-vdW relaxation (4 atoms, 256 k-points, 3 steps): 83 s on 16 vCPUs (Intel Xeon).", "VASP, optB86b-vdW single point with band energies (4 atoms, 400 k-points, bands at 277 k-points): 45 s on 16 vCPUs (AMD EPYC).", "Together these used 74 vCPU-minutes."]}}